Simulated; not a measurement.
{"formula": "Ti6PdGaN2", "space_group": "Fm-3m", "property": "Bader charges", "method": {"name": "r²SCAN, with Bader's analysis of the density", "program": "our DFT code", "known_error": "In our tests on over 100 crystals, our DFT code's and VASP's mean charges of an element differed by 0.01 e in the median, and by about 0.3 e at most, in perchlorates, where our DFT code's match a calculation with all the electrons."}, "notes": ["A Bader charge is not an oxidation state: in a salt it's usually smaller, and in an alloy it also counts how the atoms share the space.", "Our own script averages the atoms' charges, and gives any maximum of the density on a bond between two like atoms of a non-metal or metalloid to those atoms.", "Electrons between the atoms, as in an electride, count as an atom's unless the density has a maximum there."], "caution": "The crystal's structure or ground state is in some doubt; see the notes after the results.", "values": {"mean_charges_e": {"Ti": 1.34, "Pd": -2.18, "Ga": -1.73, "N": -2.05}, "mean_basin_volumes_Å3": {"Ti": 10.6, "Pd": 26.2, "Ga": 24.4, "N": 11.3}}, "structure": {"cell": {"a": 8.184}, "sites": [["Ti", "24d", 0, 0.25, 0.25], ["Pd", "4a", 0, 0, 0], ["Ga", "4b", 0.5, 0.5, 0.5], ["N", "8c", 0.25, 0.25, 0.25]], "relaxed_in": "r²SCAN", "starting_structure": "a calculated one, made by putting other elements into a structure from the Materials Project or the Crystallography Open Database and relaxing it with the learned potential PET-OMat"}, "ground_state": {"method": "r²SCAN", "program": "our DFT code", "energy_above_hull_meV_per_atom": 37, "magnetic_order": "ferromagnetic", "kind_of_order_is_decided_in_this_method": false}, "notes_on_the_results": {"notes": ["The remaining notes are on the crystal's structure and ground state.", "The magnetic order is undecided, since the lowest states are too close to rank with confidence. DFT often gives a metal weak moments that the real one lacks, so this one's may not be real."]}, "run_times": {"this_property": ["Our DFT code, r²SCAN single point with Bader charges (10 atoms, 9×9×9 k-mesh, spin-polarised): 37 s on 4 vCPUs (AMD EPYC)."]}}